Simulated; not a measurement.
{"material": "amorphous Ga₀.₈Si₀.₂O₁.₁₆N₀.₂₉ on GaAs", "family": "amorphous insulators on silicon, germanium and other cubic channels", "design": {"channel": "GaAs", "host": "Ga", "guest": "Si", "share": 0.2, "nitrogen": 0.2}, "what": "one periodic stack of amorphous Ga₀.₈Si₀.₂O₁.₁₆N₀.₂₉ and GaAs(001), with two interfaces", "formula": "Ga100As40N22O83Si13", "method": "A stack is periodic, with two abrupt interfaces on GaAs(001), and has no native oxide, interlayer, hydrogen or fixed charge. Both of the channel's faces end in Ga. The insulator has just enough extra anions to take the electrons of the faces' cut bonds. The insulator was melted and quenched between the faces by the learned potential PET-MAD, with every mass set to 25 u, under restraints that keep the channel whole, its back bonds free of anions, the anions apart and the film unpolarised. Then r²SCAN relaxed it for up to about eight steps at one k-point, with the channel's inner planes held, and lined up the two sides by the potentials at their atoms. The insulator's edges are medians over 6 cells of the glass alone, which PET-MAD quenched and r²SCAN relaxed. They are from PBE0 with 1/ε∞ of exact exchange, in one snapshot of PET-MAD's zero-point and 300 K vibrations. The channel's edges are HSE06's at r²SCAN's lattice, with the valence edge raised as spin–orbit coupling raises r²SCAN's. The code is our DFT code, but for the channel's lattice and spin–orbit shift and the glass's ε∞, which are VASP's.", "check_against_measurements": {"summary": "This method failed its check, against internal photoemission from one group on 12 channels and photoemission from seven groups on silicon. Between channels, a change in the insulator's conduction edge over the channel's valence edge was 0.68 eV off (root mean square), where 0.5 was allowed and predicting no change gives 0.70. A change of insulator was 0.69 eV off for electrons, against 0.64, and 0.87 for holes, against 0.92. Without silica, both were about twice as far off as predicting no change. Against internal photoemission, the conduction edges of insulators other than silica lay 0.5 eV too low on silicon, on average, and 0.5 eV too high on germanium. Barriers for holes were 0.7 eV too high on average, and Al₂O₃'s and HfO₂'s on silicon 0.9 to 2.3 eV too high. Nine of the alloy channels weren't compared, SiGe among them. The channel's gap, which the barrier for electrons subtracts, is unchecked, as are the density, the permittivity and the bonds.", "properties": {}}, "caveats": ["The potential feels no long-range field, and it sets where the ions near the interface end up, and so the interface's dipole. Melting eight pairs again in r²SCAN moved their mean barriers by up to 0.7 eV, and the standard errors leave that out.", "A stack has a gap if r²SCAN gives it over 0.3 eV at its one k-point. The others are averaged in, and the mean is unsound if they are the majority.", "By our own rule, a cell is partly crystallised if its cations' strongest Bragg peak is over half a perfect crystal's. Glassy ones have 0.15 to 0.4 of it, and some lie between.", "The hybrid's gaps of these glasses can miss those of real films by about 2 eV either way. Silica's is 9.9 eV against a measured 8.9 (Afanas'ev and Stesmans, 2000)."], "this_stack": {"electron_barrier_ev": 0.445, "hole_barrier_ev": 2.673, "r2scan_gap_at_one_k_point_ev": 1.079}, "mean_of_all_stacks": {"electron_barrier_ev": 0.278, "hole_barrier_ev": 2.839, "percent_with_a_gap": 100.0}, "partly_crystallised": false, "strongest_bragg_peak_of_the_cations": 0.149, "mean_atom_of_the_channel_faces": {"bonds_to_insulator_anions": 1.938, "bonds_to_insulator_cations": 0.25, "bonds_along_the_face": 0.0, "share_with_under_four_bonds": 0.062}, "largest_force_left_ev_angstrom": 0.086, "quench_ps": 14.7, "structure_from_learned_potential": {"lattice_angstrom": [[11.336, 0.0, 0.0], [0.0, 11.336, 0.0], [0.0, 0.0, 33.439]], "sites_fractional": [["Ga", 0.0063, 0.0417, 0.4318], ["Ga", 0.2398, 0.214, 0.42], ["Ga", 0.9984, 0.5249, 0.4104], ["Ga", 0.2284, 0.7228, 0.4245], ["Ga", 0.5174, 0.0281, 0.4254], ["Ga", 0.7217, 0.2366, 0.4219], ["Ga", 0.5184, 0.5274, 0.4213], ["Ga", 0.7305, 0.7242, 0.4266], ["As", 0.1279, 0.3729, 0.3822], ["As", 0.3772, 0.1162, 0.377], ["As", 0.1185, 0.8821, 0.3887], ["As", 0.373, 0.6296, 0.3798], ["As", 0.621, 0.381, 0.3805], ["As", 0.8742, 0.1326, 0.3828], ["As", 0.6243, 0.8759, 0.3861], ["As", 0.8635, 0.6417, 0.3739], ["Ga", 0.0003, 0.2519, 0.3393], ["Ga", 0.2456, 0.9921, 0.3396], ["Ga", 0.0067, 0.7623, 0.3387], ["Ga", 0.2506, 0.4988, 0.3389], ["Ga", 0.4979, 0.2516, 0.3382], ["Ga", 0.751, 0.999, 0.3414], ["Ga", 0.5013, 0.7562, 0.3398], ["Ga", 0.7469, 0.4982, 0.3369], ["As", 0.125, 0.125, 0.2966], ["As", 0.375, 0.375, 0.2966], ["As", 0.125, 0.625, 0.2966], ["As", 0.375, 0.875, 0.2966], ["As", 0.625, 0.125, 0.2966], ["As", 0.875, 0.375, 0.2966], ["As", 0.625, 0.625, 0.2966], ["As", 0.875, 0.875, 0.2966], ["Ga", 0.0, 0.0, 0.2543], ["Ga", 0.25, 0.25, 0.2543], ["Ga", 0.0, 0.5, 0.2543], ["Ga", 0.25, 0.75, 0.2543], ["Ga", 0.5, 0.0, 0.2543], ["Ga", 0.75, 0.25, 0.2543], ["Ga", 0.5, 0.5, 0.2543], ["Ga", 0.75, 0.75, 0.2543], ["As", 0.125, 0.375, 0.2119], ["As", 0.375, 0.125, 0.2119], ["As", 0.125, 0.875, 0.2119], ["As", 0.375, 0.625, 0.2119], ["As", 0.625, 0.375, 0.2119], ["As", 0.875, 0.125, 0.2119], ["As", 0.625, 0.875, 0.2119], ["As", 0.875, 0.625, 0.2119], ["Ga", 0.0, 0.25, 0.1695], ["Ga", 0.25, 0.0, 0.1695], ["Ga", 0.0, 0.75, 0.1695], ["Ga", 0.25, 0.5, 0.1695], ["Ga", 0.5, 0.25, 0.1695], ["Ga", 0.75, 0.0, 0.1695], ["Ga", 0.5, 0.75, 0.1695], ["Ga", 0.75, 0.5, 0.1695], ["As", 0.125, 0.125, 0.1271], ["As", 0.375, 0.375, 0.1271], ["As", 0.125, 0.625, 0.1271], ["As", 0.375, 0.875, 0.1271], ["As", 0.625, 0.125, 0.1271], ["As", 0.875, 0.375, 0.1271], ["As", 0.625, 0.625, 0.1271], ["As", 0.875, 0.875, 0.1271], ["Ga", 0.9933, 0.0077, 0.0856], ["Ga", 0.2458, 0.2527, 0.0833], ["Ga", 0.0054, 0.4952, 0.0808], ["Ga", 0.2574, 0.741, 0.0838], ["Ga", 0.4999, 0.9988, 0.0835], ["Ga", 0.7515, 0.251, 0.0846], ["Ga", 0.4941, 0.5089, 0.0841], ["Ga", 0.7497, 0.7487, 0.0826], ["As", 0.1364, 0.3733, 0.0347], ["As", 0.369, 0.1196, 0.0399], ["As", 0.121, 0.8752, 0.0485], ["As", 0.3899, 0.6382, 0.0378], ["As", 0.6227, 0.3768, 0.0443], ["As", 0.8814, 0.1386, 0.0399], ["As", 0.6246, 0.8784, 0.0391], ["As", 0.8712, 0.6187, 0.0383], ["Ga", 0.0283, 0.2285, 0.9898], ["Ga", 0.2243, 0.0, 0.0014], ["Ga", 0.9801, 0.7753, 0.005], ["Ga", 0.2896, 0.4933, 0.9942], ["Ga", 0.467, 0.2836, 0.0074], ["Ga", 0.7632, 0.9984, 0.002], ["Ga", 0.5411, 0.7658, 0.9822], ["Ga", 0.7192, 0.5113, 0.9971], ["N", 0.1167, 0.0834, 0.9636], ["N", 0.3259, 0.3809, 0.8252], ["Ga", 0.66, 0.6894, 0.5153], ["O", 0.9839, 0.2842, 0.942], ["O", 0.7245, 0.9388, 0.8777], ["O", 0.4982, 0.0059, 0.7717], ["Ga", 0.3878, 0.8508, 0.5053], ["O", 0.5919, 0.5794, 0.6066], ["Ga", 0.0185, 0.6077, 0.4883], ["O", 0.1639, 0.4712, 0.8776], ["O", 0.1316, 0.0643, 0.7789], ["Si", 0.1096, 0.7338, 0.55], ["Ga", 0.7127, 0.4844, 0.5836], ["O", 0.1321, 0.8341, 0.6641], ["O", 0.6676, 0.3954, 0.8548], ["Ga", 0.9172, 0.6527, 0.6245], ["Ga", 0.49, 0.2958, 0.5782], ["O", 0.8513, 0.5192, 0.6048], ["O", 0.6948, 0.6716, 0.8847], ["N", 0.5068, 0.8498, 0.9323], ["O", 0.0319, 0.7256, 0.5898], ["O", 0.9326, 0.7346, 0.8766], ["Ga", 0.0023, 0.9614, 0.9498], ["N", 0.6149, 0.6262, 0.9736], ["Si", 0.7811, 0.6984, 0.7804], ["Ga", 0.6335, 0.7378, 0.6134], ["Ga", 0.3657, 0.3608, 0.4972], ["Ga", 0.6307, 0.2155, 0.4975], ["Ga", 0.3814, 0.6027, 0.5006], ["Ga", 0.1955, 0.1386, 0.9151], ["O", 0.7237, 0.1416, 0.5349], ["Ga", 0.3866, 0.1244, 0.6465], ["Ga", 0.8017, 0.8861, 0.5924], ["O", 0.1441, 0.6035, 0.5298], ["O", 0.6503, 0.3307, 0.5875], ["O", 0.6859, 0.9186, 0.7045], ["Si", 0.176, 0.1298, 0.7373], ["Ga", 0.6336, 0.922, 0.7602], ["Si", 0.3854, 0.5895, 0.7202], ["O", 0.7707, 0.147, 0.6489], ["Ga", 0.11, 0.4321, 0.5388], ["Ga", 0.2684, 0.3448, 0.7069], ["Ga", 0.2035, 0.736, 0.9483], ["O", 0.3392, 0.0981, 0.8249], ["O", 0.968, 0.2788, 0.6564], ["O", 0.0134, 0.1904, 0.5231], ["Ga", 0.7611, 0.1981, 0.7661], ["O", 0.3922, 0.4737, 0.8964], ["O", 0.8379, 0.6755, 0.7337], ["O", 0.8598, 0.8023, 0.8025], ["N", 0.4894, 0.8232, 0.6097], ["O", 0.3679, 0.4476, 0.7347], ["O", 0.2689, 0.8447, 0.8132], ["O", 0.8906, 0.9039, 0.9859], ["Si", 0.1345, 0.1872, 0.4991], ["Ga", 0.67, 0.0691, 0.6838], ["O", 0.7677, 0.7732, 0.4812], ["Ga", 0.8156, 0.4557, 0.4928], ["O", 0.9847, 0.4371, 0.7267], ["Ga", 0.8936, 0.9423, 0.7738], ["O", 0.3045, 0.2578, 0.9017], ["Ga", 0.0487, 0.3807, 0.8575], ["O", 0.983, 0.0436, 0.6322], ["O", 0.1085, 0.6156, 0.4412], ["O", 0.9667, 0.4678, 0.5163], ["O", 0.3814, 0.2472, 0.6839], ["N", 0.7672, 0.203, 0.8941], ["O", 0.7085, 0.5317, 0.5276], ["N", 0.2627, 0.0477, 0.6193], ["O", 0.624, 0.6216, 0.4495], ["O", 0.2129, 0.5862, 0.9585], ["Ga", 0.4321, 0.404, 0.7852], ["O", 0.5614, 0.5078, 0.7956], ["N", 0.3875, 0.3705, 0.9698], ["Ga", 0.4556, 0.5459, 0.6354], ["Ga", 0.8548, 0.6023, 0.8617], ["Ga", 0.5217, 0.9743, 0.5907], ["Ga", 0.8868, 0.8668, 0.5021], ["Si", 0.6935, 0.4527, 0.8102], ["O", 0.4159, 0.9773, 0.4691], ["N", 0.3973, 0.6696, 0.7618], ["O", 0.3084, 0.7339, 0.4741], ["O", 0.3085, 0.6146, 0.8388], ["Ga", 0.4731, 0.1603, 0.7247], ["N", 0.7525, 0.4473, 0.9458], ["N", 0.1221, 0.1439, 0.4509], ["O", 0.2442, 0.8808, 0.74], ["O", 0.4935, 0.7199, 0.5177], ["N", 0.6489, 0.7631, 0.7728], ["Ga", 0.1753, 0.6727, 0.6588], ["O", 0.5013, 0.1438, 0.6035], ["O", 0.3456, 0.4834, 0.535], ["Si", 0.9131, 0.1675, 0.6343], ["O", 0.1957, 0.4125, 0.6636], ["Ga", 0.2616, 0.9943, 0.5675], ["O", 0.6022, 0.17, 0.8416], ["Ga", 0.8214, 0.8265, 0.6947], ["N", 0.6179, 0.1361, 0.4488], ["O", 0.8884, 0.5536, 0.4549], ["O", 0.9085, 0.4459, 0.8767], ["O", 0.3175, 0.1038, 0.7416], ["O", 0.9146, 0.0007, 0.905], ["O", 0.1877, 0.3256, 0.5045], ["N", 0.0202, 0.5952, 0.6664], ["Ga", 0.8857, 0.1081, 0.5364], ["Si", 0.3664, 0.9023, 0.9294], ["O", 0.09, 0.7099, 0.7508], ["O", 0.9383, 0.2167, 0.7723], ["O", 0.5336, 0.2885, 0.9076], ["O", 0.6539, 0.1796, 0.7234], ["O", 0.9147, 0.0007, 0.4753], ["O", 0.0591, 0.8035, 0.9538], ["N", 0.1099, 0.2083, 0.8602], ["Si", 0.4073, 0.3486, 0.9202], ["O", 0.0168, 0.7654, 0.5104], ["Ga", 0.0947, 0.8678, 0.7195], ["Ga", 0.0323, 0.1267, 0.8188], ["Ga", 0.03, 0.4214, 0.668], ["O", 0.4213, 0.9816, 0.5443], ["O", 0.0452, 0.4021, 0.8024], ["Ga", 0.2982, 0.9821, 0.783], ["O", 0.7348, 0.3486, 0.781], ["O", 0.9488, 0.9913, 0.824], ["N", 0.2395, 0.8245, 0.554], ["Si", 0.6407, 0.2642, 0.8753], ["Ga", 0.6063, 0.8146, 0.888], ["O", 0.5045, 0.0589, 0.6793], ["O", 0.4823, 0.2544, 0.7708], ["Ga", 0.9885, 0.6076, 0.7251], ["O", 0.324, 0.0283, 0.9134], ["O", 0.7539, 0.0334, 0.7769], ["N", 0.2987, 0.6171, 0.6189], ["N", 0.1484, 0.2757, 0.7379], ["Ga", 0.849, 0.3406, 0.9201], ["O", 0.5016, 0.7731, 0.845], ["O", 0.4092, 0.3961, 0.6125], ["Si", 0.7755, 0.0561, 0.9083], ["O", 0.712, 0.7669, 0.5629], ["O", 0.2851, 0.8012, 0.9034], ["O", 0.3512, 0.2336, 0.4607], ["Ga", 0.2522, 0.4527, 0.6117], ["O", 0.891, 0.9464, 0.5514], ["Ga", 0.3926, 0.1157, 0.5008], ["O", 0.2341, 0.1, 0.5233], ["Ga", 0.2491, 0.7369, 0.7676], ["Ga", 0.3395, 0.7629, 0.8535], ["O", 0.4888, 0.5823, 0.6863], ["O", 0.4183, 0.4855, 0.4627], ["O", 0.1277, 0.0585, 0.6994], ["O", 0.6815, 0.9999, 0.5979], ["Ga", 0.7077, 0.1707, 0.5927], ["N", 0.785, 0.5745, 0.8101], ["N", 0.4795, 0.2527, 0.5235], ["Ga", 0.5244, 0.6826, 0.7957], ["Ga", 0.1311, 0.9979, 0.6488], ["Ga", 0.4897, 0.1315, 0.8082], ["O", 0.8741, 0.193, 0.5873], ["O", 0.718, 0.0422, 0.9517], ["Si", 0.294, 0.488, 0.8599], ["Ga", 0.8805, 0.8753, 0.8588], ["N", 0.9373, 0.912, 0.7215], ["N", 0.7976, 0.7777, 0.6379], ["O", 0.7463, 0.3223, 0.4735], ["Si", 0.0264, 0.3358, 0.761], ["O", 0.1238, 0.394, 0.5893], ["Ga", 0.6661, 0.5698, 0.9253], ["Ga", 0.3504, 0.7542, 0.593], ["O", 0.2596, 0.6301, 0.7026], ["O", 0.2986, 0.8716, 0.9725], ["Ga", 0.2706, 0.2388, 0.8433]]}, "structure_after_r2scan": {"lattice_angstrom": [[11.336, 0.0, 0.0], [0.0, 11.336, 0.0], [0.0, 0.0, 33.439]], "sites_fractional": [["Ga", 0.0084, 0.0407, 0.4339], ["Ga", 0.2403, 0.2157, 0.4216], ["Ga", 0.0023, 0.5238, 0.4115], ["Ga", 0.2308, 0.7222, 0.4268], ["Ga", 0.5218, 0.0287, 0.4237], ["Ga", 0.7253, 0.2358, 0.4224], ["Ga", 0.5222, 0.5256, 0.4229], ["Ga", 0.7345, 0.7232, 0.4274], ["As", 0.1297, 0.3723, 0.3833], ["As", 0.3769, 0.1177, 0.3777], ["As", 0.1198, 0.881, 0.3906], ["As", 0.3757, 0.6299, 0.3816], ["As", 0.6236, 0.3806, 0.3814], ["As", 0.8767, 0.1306, 0.3839], ["As", 0.6267, 0.8738, 0.3864], ["As", 0.8666, 0.6406, 0.3752], ["Ga", 0.001, 0.2517, 0.3396], ["Ga", 0.2456, 0.9924, 0.3399], ["Ga", 0.0078, 0.763, 0.3392], ["Ga", 0.252, 0.4997, 0.3395], ["Ga", 0.4986, 0.2523, 0.3385], ["Ga", 0.7522, 0.999, 0.3413], ["Ga", 0.5016, 0.7557, 0.3398], ["Ga", 0.748, 0.4989, 0.3374], ["As", 0.125, 0.125, 0.2966], ["As", 0.375, 0.375, 0.2966], ["As", 0.125, 0.625, 0.2966], ["As", 0.375, 0.875, 0.2966], ["As", 0.625, 0.125, 0.2966], ["As", 0.875, 0.375, 0.2966], ["As", 0.625, 0.625, 0.2966], ["As", 0.875, 0.875, 0.2966], ["Ga", 0.0, 0.0, 0.2543], ["Ga", 0.25, 0.25, 0.2543], ["Ga", 0.0, 0.5, 0.2543], ["Ga", 0.25, 0.75, 0.2543], ["Ga", 0.5, 0.0, 0.2543], ["Ga", 0.75, 0.25, 0.2543], ["Ga", 0.5, 0.5, 0.2543], ["Ga", 0.75, 0.75, 0.2543], ["As", 0.125, 0.375, 0.2119], ["As", 0.375, 0.125, 0.2119], ["As", 0.125, 0.875, 0.2119], ["As", 0.375, 0.625, 0.2119], ["As", 0.625, 0.375, 0.2119], ["As", 0.875, 0.125, 0.2119], ["As", 0.625, 0.875, 0.2119], ["As", 0.875, 0.625, 0.2119], ["Ga", 0.0, 0.25, 0.1695], ["Ga", 0.25, 0.0, 0.1695], ["Ga", 0.0, 0.75, 0.1695], ["Ga", 0.25, 0.5, 0.1695], ["Ga", 0.5, 0.25, 0.1695], ["Ga", 0.75, 0.0, 0.1695], ["Ga", 0.5, 0.75, 0.1695], ["Ga", 0.75, 0.5, 0.1695], ["As", 0.125, 0.125, 0.1271], ["As", 0.375, 0.375, 0.1271], ["As", 0.125, 0.625, 0.1271], ["As", 0.375, 0.875, 0.1271], ["As", 0.625, 0.125, 0.1271], ["As", 0.875, 0.375, 0.1271], ["As", 0.625, 0.625, 0.1271], ["As", 0.875, 0.875, 0.1271], ["Ga", 0.9949, 0.005, 0.0858], ["Ga", 0.2488, 0.2489, 0.0833], ["Ga", 0.0079, 0.4916, 0.0818], ["Ga", 0.2613, 0.738, 0.0845], ["Ga", 0.5028, 0.9954, 0.0841], ["Ga", 0.7542, 0.2474, 0.0854], ["Ga", 0.4968, 0.5058, 0.0842], ["Ga", 0.7519, 0.746, 0.0833], ["As", 0.1349, 0.3671, 0.0359], ["As", 0.3718, 0.1124, 0.0406], ["As", 0.1226, 0.8679, 0.0505], ["As", 0.3907, 0.6329, 0.0376], ["As", 0.625, 0.3711, 0.0459], ["As", 0.8814, 0.1337, 0.0404], ["As", 0.624, 0.8705, 0.0404], ["As", 0.8737, 0.613, 0.0402], ["Ga", 0.0317, 0.216, 0.9915], ["Ga", 0.2285, 0.9874, 0.0036], ["Ga", 0.9826, 0.7676, 0.0069], ["Ga", 0.2858, 0.4844, 0.9964], ["Ga", 0.47, 0.2776, 0.0093], ["Ga", 0.7633, 0.9892, 0.0041], ["Ga", 0.5407, 0.7486, 0.9853], ["Ga", 0.7271, 0.501, 0.9997], ["N", 0.1213, 0.0719, 0.9673], ["N", 0.3253, 0.3586, 0.8274], ["Ga", 0.6669, 0.6766, 0.5141], ["O", 0.9836, 0.2641, 0.9433], ["O", 0.7253, 0.9168, 0.8798], ["O", 0.4967, 0.9728, 0.7781], ["Ga", 0.4122, 0.8465, 0.5016], ["O", 0.5917, 0.5626, 0.6091], ["Ga", 0.0234, 0.5981, 0.4901], ["O", 0.1564, 0.4345, 0.8779], ["O", 0.1251, 0.0401, 0.7805], ["Si", 0.1053, 0.7206, 0.5535], ["Ga", 0.7113, 0.4681, 0.5849], ["O", 0.1323, 0.8116, 0.6666], ["O", 0.6655, 0.3758, 0.8576], ["Ga", 0.9129, 0.6348, 0.6269], ["Ga", 0.4914, 0.278, 0.5804], ["O", 0.8458, 0.4991, 0.6094], ["O", 0.6968, 0.6517, 0.8864], ["N", 0.5079, 0.8294, 0.9347], ["O", 0.0189, 0.7073, 0.591], ["O", 0.934, 0.7094, 0.8781], ["Ga", 0.0031, 0.9542, 0.9523], ["N", 0.6247, 0.6152, 0.9763], ["Si", 0.78, 0.6747, 0.7818], ["Ga", 0.6321, 0.7217, 0.6135], ["Ga", 0.3732, 0.3572, 0.4992], ["Ga", 0.6341, 0.2072, 0.4979], ["Ga", 0.3846, 0.5996, 0.502], ["Ga", 0.2026, 0.1212, 0.9191], ["O", 0.729, 0.1324, 0.535], ["Ga", 0.3812, 0.1023, 0.6468], ["Ga", 0.8019, 0.8694, 0.5931], ["O", 0.1441, 0.5914, 0.5331], ["O", 0.6513, 0.3127, 0.59], ["O", 0.6852, 0.9001, 0.7061], ["Si", 0.1772, 0.1031, 0.7397], ["Ga", 0.6344, 0.8979, 0.7618], ["Si", 0.3807, 0.5638, 0.7231], ["O", 0.7685, 0.1285, 0.6505], ["Ga", 0.1061, 0.4208, 0.5416], ["Ga", 0.2626, 0.3224, 0.7077], ["Ga", 0.2014, 0.725, 0.9503], ["O", 0.3395, 0.0742, 0.8264], ["O", 0.9686, 0.2603, 0.6577], ["O", 0.0194, 0.1831, 0.527], ["Ga", 0.7586, 0.1795, 0.7605], ["O", 0.3833, 0.4601, 0.8984], ["O", 0.8389, 0.6529, 0.736], ["O", 0.8535, 0.7824, 0.8047], ["N", 0.4882, 0.8075, 0.6107], ["O", 0.3645, 0.4209, 0.7367], ["O", 0.2704, 0.8241, 0.816], ["O", 0.8967, 0.9002, 0.9909], ["Si", 0.1383, 0.1818, 0.5016], ["Ga", 0.6621, 0.0464, 0.6826], ["O", 0.7738, 0.7688, 0.4821], ["Ga", 0.8197, 0.447, 0.4936], ["O", 0.9946, 0.4204, 0.7289], ["Ga", 0.8906, 0.9247, 0.7761], ["O", 0.3133, 0.24, 0.9061], ["Ga", 0.0426, 0.3415, 0.8587], ["O", 0.9793, 0.0216, 0.6371], ["O", 0.1137, 0.6117, 0.4433], ["O", 0.9652, 0.4602, 0.5194], ["O", 0.3757, 0.225, 0.6845], ["N", 0.7637, 0.1848, 0.8971], ["O", 0.7118, 0.5198, 0.5294], ["N", 0.2583, 0.0271, 0.6199], ["O", 0.6314, 0.6179, 0.4518], ["O", 0.203, 0.5758, 0.9619], ["Ga", 0.4311, 0.3799, 0.787], ["O", 0.5603, 0.4835, 0.7977], ["N", 0.3862, 0.3652, 0.9731], ["Ga", 0.4553, 0.5294, 0.6376], ["Ga", 0.8559, 0.577, 0.863], ["Ga", 0.5205, 0.9576, 0.5906], ["Ga", 0.893, 0.8585, 0.5037], ["Si", 0.6918, 0.4279, 0.8123], ["O", 0.4267, 0.9768, 0.4686], ["N", 0.3924, 0.6397, 0.7659], ["O", 0.3115, 0.7345, 0.4773], ["O", 0.2868, 0.5945, 0.8421], ["Ga", 0.4685, 0.1453, 0.7245], ["N", 0.7613, 0.4335, 0.9491], ["N", 0.1239, 0.1433, 0.453], ["O", 0.2494, 0.8543, 0.7425], ["O", 0.5031, 0.7139, 0.5167], ["N", 0.6468, 0.7384, 0.7741], ["Ga", 0.1749, 0.651, 0.6616], ["O", 0.4934, 0.1247, 0.6041], ["O", 0.3551, 0.4802, 0.537], ["Si", 0.9122, 0.1474, 0.6367], ["O", 0.1941, 0.3953, 0.6651], ["Ga", 0.2583, 0.9769, 0.5671], ["O", 0.5789, 0.15, 0.8512], ["Ga", 0.8224, 0.8119, 0.6952], ["N", 0.6222, 0.1334, 0.4485], ["O", 0.8945, 0.5456, 0.4567], ["O", 0.9077, 0.4194, 0.8774], ["O", 0.3197, 0.0794, 0.7442], ["O", 0.9143, 0.9848, 0.9073], ["O", 0.1926, 0.3187, 0.5087], ["N", 0.0181, 0.5775, 0.6683], ["Ga", 0.8908, 0.095, 0.5353], ["Si", 0.3692, 0.8839, 0.9317], ["O", 0.088, 0.6898, 0.7546], ["O", 0.9143, 0.1973, 0.748], ["O", 0.5393, 0.2864, 0.9145], ["O", 0.6415, 0.1565, 0.7224], ["O", 0.9209, 0.9988, 0.4797], ["O", 0.0591, 0.7963, 0.9558], ["N", 0.1237, 0.1736, 0.8675], ["Si", 0.4078, 0.3395, 0.9238], ["O", 0.019, 0.7549, 0.5126], ["Ga", 0.0977, 0.85, 0.7218], ["Ga", 0.0625, 0.0762, 0.8292], ["Ga", 0.0279, 0.4048, 0.6679], ["O", 0.4197, 0.9629, 0.5442], ["O", 0.0228, 0.3166, 0.8045], ["Ga", 0.3179, 0.9522, 0.7834], ["O", 0.727, 0.3185, 0.7849], ["O", 0.9488, 0.9668, 0.8273], ["N", 0.2275, 0.8098, 0.5616], ["Si", 0.6363, 0.248, 0.8799], ["Ga", 0.6051, 0.7913, 0.8902], ["O", 0.4971, 0.035, 0.6799], ["O", 0.4827, 0.2296, 0.773], ["Ga", 0.9897, 0.5887, 0.727], ["O", 0.3279, 0.0111, 0.9167], ["O", 0.7497, 0.0146, 0.778], ["N", 0.2997, 0.6012, 0.6225], ["N", 0.1473, 0.2476, 0.7379], ["Ga", 0.8484, 0.3217, 0.9221], ["O", 0.4993, 0.7431, 0.848], ["O", 0.4088, 0.3794, 0.6141], ["Si", 0.7744, 0.0367, 0.9098], ["O", 0.7126, 0.7514, 0.5637], ["O", 0.286, 0.7848, 0.9056], ["O", 0.353, 0.2321, 0.4624], ["Ga", 0.2525, 0.4378, 0.6137], ["O", 0.8926, 0.9341, 0.5535], ["Ga", 0.3935, 0.1112, 0.5007], ["O", 0.238, 0.0909, 0.5243], ["Ga", 0.2457, 0.7121, 0.7712], ["Ga", 0.3373, 0.738, 0.8559], ["O", 0.4841, 0.5595, 0.6893], ["O", 0.4229, 0.4825, 0.4645], ["O", 0.1332, 0.0251, 0.7023], ["O", 0.6803, 0.9852, 0.5976], ["Ga", 0.7138, 0.1544, 0.5925], ["N", 0.7842, 0.5501, 0.8118], ["N", 0.4828, 0.2421, 0.5251], ["Ga", 0.5237, 0.6578, 0.7976], ["Ga", 0.1299, 0.9741, 0.65], ["Ga", 0.4919, 0.1086, 0.8105], ["O", 0.8784, 0.1709, 0.5893], ["O", 0.7164, 0.0201, 0.9532], ["Si", 0.2857, 0.4648, 0.8614], ["Ga", 0.8763, 0.8484, 0.8607], ["N", 0.938, 0.8884, 0.7247], ["N", 0.7951, 0.7625, 0.6392], ["O", 0.7498, 0.315, 0.4748], ["Si", 0.0141, 0.2977, 0.7567], ["O", 0.119, 0.3872, 0.5926], ["Ga", 0.6717, 0.5533, 0.9282], ["Ga", 0.3438, 0.7423, 0.5965], ["O", 0.2544, 0.605, 0.7061], ["O", 0.3, 0.8565, 0.975], ["Ga", 0.281, 0.2148, 0.8478]]}, "definitions": "The barrier for holes is the channel's valence edge less the insulator's, and that for electrons is the insulator's conduction edge less the channel's. By our own rule, the glass's valence edge passes over one filled level for every 20 anions, which in oxides usually puts it 0.2 to 0.7 eV under the highest, and with nitrogen can put it further. Its conduction edge passes over up to as many empty levels that are spread over fewer than ten atoms.", "run_times": ["r²SCAN and HSE06 on the channel's crystal in our DFT code (8 atoms): 46 s on 16 vCPUs (Intel Xeon).", "melt, quench and vibrations of the glass with PET-MAD, 6 runs (125 atoms): 1,916 to 2,799 s each on 4 vCPUs (AMD EPYC).", "r²SCAN relaxation of the glass in our DFT code, 6 runs (125 atoms): 270 to 774 s each on 16 vCPUs (AMD EPYC, Intel Xeon).", "levels of the glass in our DFT code, once with HSE06 and twice with dielectric-dependent PBE0, 6 runs (125 atoms): 382 to 780 s each on 16 vCPUs (AMD EPYC).", "melt and quench of the insulator on the channel with PET-MAD, 10 runs (258 atoms): 721 to 1,705 s each on 16 vCPUs (AMD EPYC, Intel Xeon).", "r²SCAN relaxation of the stack in our DFT code, 10 runs (258 atoms): 354 to 701 s each on 16 vCPUs (AMD EPYC, Intel Xeon)."]}